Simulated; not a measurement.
{"formula": "Fr2RbCoF6", "space_group": "Immm", "property": "electric field gradients and quadrupole couplings", "method": {"name": "r²SCAN+U (U = 2.3 eV on Co)", "program": "dft", "known_error": "In our tests on 74 crystals, none a known magnet or with a U, 83 quadrupole couplings lay typically 10% from the measured ones, but small ones can be far off, and in four salts with nearly degenerate d orbitals Fe's Mössbauer splittings were mostly 1.6 to 3 times too large."}, "notes": ["The gradients are for atoms at rest. Vzz is the tensor's principal value of largest size. A coupling is the size of eQVzz/h, for the isotope's tabulated quadrupole moment Q (Stone, IAEA, INDC(NDS)-0833, 2021). A site's number counts its element's sites in the structure's order.", "We haven't compared a gradient at Fr with measurement, so the known error doesn't cover it.", "The gradients are those of the magnetic state, whose order, uneven filling of the orbitals or slight distortion can give a site a gradient or an asymmetry that the structure's symmetry forbids. Where it makes a site's atoms differ, the largest is given. An NQR line leaves out the hyperfine field of that order, which would split it.", "The values leave out spin–orbit coupling.", "The remaining notes are on the crystal's structure and ground state.", "Nearly all the compounds of Fr from which the hull is built are copies of like elements' compounds, so a missing competing phase is likelier than usual.", "In our tests on five chlorides and bromides, the gap in r²SCAN with a U was up to 1.5 eV too narrow. We have tested no fluoride, whose gap may be several eV too narrow.", "r²SCAN+U can choose the wrong magnetic order, or give one to a crystal that really has none.", "With a U, an order of the d orbitals can distort a crystal far more than it really does."], "caution": "Some of these results are doubtful; see the notes after them.", "structure": {"cell": {"a": 6.514, "b": 6.555, "c": 9.312}, "sites": [["Fr", "4i", 0, 0, 0.2507], ["Rb", "2b", 0, 0.5, 0.5], ["Co", "2d", 0.5, 0, 0.5], ["F", "4j", 0.5, 0, 0.2901], ["F", "8n", 0.2049, 0.2902, 0]], "relaxed_in": "r²SCAN+U (U = 2.3 eV on Co)", "starting_structure": "a guess, made by putting other elements into another crystal's structure, with its cell estimated from like compounds, by learned potentials and a fit to DFT's volumes"}, "values": {"sites": {"Fr": {"Vzz_1e21_V_per_m2": -1.96, "asymmetry": 0.8}, "Rb": {"Vzz_1e21_V_per_m2": -0.58, "asymmetry": 0.74, "isotope": "87Rb", "quadrupole_coupling_size_MHz": 1.86, "highest_NQR_line_MHz": 1.01}, "Co": {"Vzz_1e21_V_per_m2": 23.6, "asymmetry": 0.08, "Vzz_axis": "along b", "isotope": "59Co", "quadrupole_coupling_size_MHz": 240, "highest_NQR_line_MHz": 51.3}, "F1": {"Vzz_1e21_V_per_m2": 6.95, "asymmetry": 0.33}, "F2": {"Vzz_1e21_V_per_m2": 7.33, "asymmetry": 0.16}}}, "ground_state": {"method": "r²SCAN+U", "program": "dft", "energy_above_hull_meV_per_atom": 0, "magnetic_order": "antiferromagnetic", "kind_of_order_is_decided_in_this_method": false}, "notes_on_the_results": {"notes": ["By Löwdin's projections, Co's d orbitals hold 6.70 electrons, and dxy + dx²−y² − (dxz + dyz)/2 − dz² is +0.79, with z along the axis of Vzz. These counts move charge from anions to cations, so they compare only between sites with like neighbours, and to about 0.03 electron. A positive imbalance makes Vzz more positive, but uneven p orbitals, which aren't counted, often outweigh it.", "Where the asymmetry is near 1, Vzz's sign and axis say little.", "The remaining notes are on the crystal's structure and ground state.", "The crystal's structure is within 0.1 Å of space group Fm-3m.", "The crystal's relaxation began in space group Fm-3m with 10 atoms in the primitive cell, and didn't keep that symmetry.", "The magnetic order is undecided, since the lowest states are too close to rank with confidence.", "The electrons with a U may settle in several states, and this is the lowest that a search found in this cell."]}, "run_times": {"this_property": ["r²SCAN+U single point with electric field gradients (20 atoms, 108 k-points, spin-polarised): 19 s on 16 vCPUs (AMD EPYC).", "r²SCAN+U single point (20 atoms, 108 k-points, spin-polarised): 27 s on 16 vCPUs (AMD EPYC).", "Together these used 12 vCPU-minutes."]}}